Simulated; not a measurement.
{"formula": "BaBiAs2", "space_group": "C2/m", "property": "electric field gradients and quadrupole couplings", "method": {"name": "r²SCAN+rVV10", "program": "dft", "known_error": "In our tests on 74 crystals, 83 quadrupole couplings of various elements lay typically 10% from the measured ones, and within 25% four times in five, though small ones can be far off."}, "notes": ["The gradients are for atoms at rest. Vzz is the tensor's principal value of largest size. A coupling is the size of eQVzz/h, for the isotope's tabulated quadrupole moment Q (Stone, IAEA, INDC(NDS)-0833, 2021, and for Bi arXiv:2503.19488). The gradients are calculated with harder PAW data than usual, which can change the gradients at elements other than Bi by about a tenth.", "Spin–orbit coupling is left out, which can move the gradients at and beside Bi. In our tests it moved some heavy elements' by next to nothing, and Bi's in Bi₂Se₃ by over half."], "caution": "Some of these results are doubtful; see the notes after them.", "structure": {"cell": {"a": 10.318, "b": 8.062, "c": 6.327, "beta": 111.97}, "sites": [["Ba", "4i", 0.1497, 0, 0.3146], ["Bi", "4i", 0.4911, 0, 0.7602], ["As", "8j", 0.1559, 0.2221, 0.8153]], "relaxed_in": "r²SCAN+rVV10", "starting_structure": "a calculated one, made by putting other elements into a structure from the Materials Project or the Crystallography Open Database and relaxing it with the learned potential PET-OMat"}, "values": {"sites": {"Ba": {"Vzz_1e21_V_per_m2": 4.77, "asymmetry": 0.53, "isotope": "137Ba", "quadrupole_coupling_size_MHz": 27.2, "highest_NQR_line_MHz": 14.2}, "Bi": {"Vzz_1e21_V_per_m2": -40.4, "asymmetry": 0.56, "Vzz_axis": "at 67° to its shortest bond (to As)", "isotope": "209Bi", "quadrupole_coupling_size_MHz": 412, "highest_NQR_line_MHz": 66.8}, "As": {"Vzz_1e21_V_per_m2": -27.8, "asymmetry": 0.43, "isotope": "75As", "quadrupole_coupling_size_MHz": 209, "highest_NQR_line_MHz": 108}}}, "ground_state": {"method": "r²SCAN+rVV10", "program": "dft", "energy_above_hull_meV_per_atom": 29, "magnetic_order": "none"}, "notes_on_the_results": {"notes": ["By Löwdin's projections, Bi's p orbital along the axis of Vzz holds 1.12 electrons, and the two across it 0.93 each on average. These counts move charge from anions to cations, so they compare only between sites with like neighbours, and to about 0.03 electron. In our tests an imbalance of under 0.2 electron followed the gradient poorly.", "At Ba and As, a coarser mesh of k-points may change the gradient by up to a quarter, or by 0.04 × 10²¹ V/m² where it is small."]}, "run_times": {"this_property": ["r²SCAN+rVV10 single point with electric field gradients, 2 runs (8 atoms, 800 eV cutoff): 58 s (800 k-points) and 97 s (1,792 k-points) on 16 vCPUs (AMD EPYC).", "r²SCAN+rVV10 single point (8 atoms, 384 k-points): 15 s on 16 vCPUs (AMD EPYC).", "Together these used 45 vCPU-minutes."]}}